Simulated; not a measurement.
{"formula": "Sc6ZrIn5", "space_group": "Immm", "property": "plasma frequency and Fermi velocity", "method": {"name": "r²SCAN", "program": "The DFT code and BoltzTraP2 26.3.1", "known_error": "In our tests on 28 metals, its plasma frequencies missed the measured ones by 13% in the median and were mostly too high, most of all in the magnets Fe and FeSn, at 1.7 and 2.6 times the measured."}, "notes": ["BoltzTraP2 interpolated the bands from 903 irreducible k-points. The sums over the Fermi surface are at 300 K, without spin–orbit coupling. The plasma frequency is Drude's, unscreened. All electrons are taken to have one mean free path λ, which isn't calculated. Correlations that make electrons heavier are left out.", "These are the figures of the magnetic order that is given, and can change much with that order.", "The remaining notes are on the crystal's structure and ground state.", "r²SCAN can give a metal moments that are too large, or that the real one lacks, and can choose the wrong order."], "values": {"plasma_frequency_eV": 1.96, "rms_fermi_velocity_1e5_m_per_s": 2.06, "resistivity_times_mean_free_path_1e-16_ohm_m2": 29.6, "lowest_plasma_frequency_eV": 1.68, "highest_plasma_frequency_eV": 2.25, "resistivity_times_mean_free_path_along_best_axis_1e-16_ohm_m2": 23.3, "resistivity_times_mean_free_path_along_worst_axis_1e-16_ohm_m2": 42.0, "spin_polarisation_of_current_percent": -11}, "structure": {"cell": {"a": 4.631, "b": 8.293, "c": 14.157}, "sites": [["Sc", "4g", 0, 0.2605, 0], ["Sc", "8l", 0, 0.2453, 0.3314], ["Zr", "2b", 0, 0.5, 0.5], ["In", "2c", 0.5, 0.5, 0], ["In", "4i", 0, 0, 0.1547], ["In", "4j", 0.5, 0, 0.3289]], "relaxed_in": "r²SCAN", "starting_structure": "a calculated one from the Alexandria database"}, "ground_state": {"method": "r²SCAN", "program": "dft", "energy_above_hull_meV_per_atom": 51, "magnetic_order": "ferromagnetic"}, "notes_on_the_results": {"notes": ["The plasma frequency is 2.25 eV along a, 1.92 along b and 1.68 along c, with a root mean square of 1.96.", "The resistivity times λ is 23.3 × 10⁻¹⁶ Ω m² along a, 29.1 along b and 42.0 along c, with a harmonic mean of 29.6.", "The mean plasma frequency is 1.31 eV for the majority spin and 1.46 eV for the minority spin, which add in squares. In these sums the two spins have 0.51 and 0.27 states per eV and atom, with root-mean-square velocities of 1.71 and 2.61 × 10⁵ m/s. With one relaxation time, the current's spin polarisation is 11%, in favour of the minority spin."]}, "run_times": {"this_property": ["r²SCAN single point with band energies, 7 runs (12 atoms, 324 k-points, spin-polarised): from 48 s (bands at 58 k-points) to 96 s (bands at 320 k-points) on 16 vCPUs, summing to 7.5 min.", "BoltzTraP2, band interpolation and Boltzmann transport, 4 runs (12 atoms, 16 bands): from 4 s (58 irreducible k-points) to 9 s (903 irreducible k-points) on 4 vCPUs (AMD EPYC), summing to 23 s.", "Together these used 2.0 vCPU-hours."]}}